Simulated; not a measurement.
{"formula": "FeRh2Se4", "space_group": "Cm", "property": "plasma frequency and Fermi velocity", "method": {"name": "r²SCAN", "program": "The DFT code and BoltzTraP2 26.3.1", "known_error": "In our tests on 28 metals, its plasma frequencies missed the measured ones by 13% in the median and were mostly too high, most of all in the magnets Fe and FeSn, at 1.7 and 2.6 times the measured."}, "notes": ["BoltzTraP2 interpolated the bands from 1156 irreducible k-points. The sums over the Fermi surface are at 300 K, without spin–orbit coupling, averaged over magnetic domains. The plasma frequency is Drude's, unscreened. All electrons are taken to have one mean free path λ, which isn't calculated. Correlations that make electrons heavier are left out.", "These are the figures of the magnetic order that is given, and can change much with that order.", "The remaining notes are on the crystal's structure and ground state.", "Without a U, r²SCAN can turn an insulating sulfide or selenide with moments into a metal, as r²SCAN did GaV₄S₈ in our tests, though most such metals had no gap in HSE06 either.", "r²SCAN can give a metal moments that are too large, or that the real one lacks, and can choose the wrong order."], "caution": "Some of these results are doubtful; see the notes after them.", "structure": {"cell": {"a": 12.651, "b": 3.647, "c": 6.238, "beta": 116.89}, "sites": [["Fe", "2a", 0, 0, 0], ["Rh", "2a", 0.253, 0, 0.3219], ["Rh", "2a", 0.528, 0, 0.6151], ["Se", "2a", 0.1533, 0, 0.8626], ["Se", "2a", 0.3759, 0, 0.764], ["Se", "2a", 0.6255, 0, 0.3388], ["Se", "2a", 0.8975, 0, 0.3013]], "relaxed_in": "r²SCAN", "starting_structure": "a calculated one from the Alexandria database"}, "values": {"plasma_frequency_eV": 0.79, "rms_fermi_velocity_1e5_m_per_s": 1.48, "resistivity_times_mean_free_path_1e-16_ohm_m2": 132, "lowest_plasma_frequency_eV": 0.65, "highest_plasma_frequency_eV": 0.92, "resistivity_times_mean_free_path_along_best_axis_1e-16_ohm_m2": 95.7, "resistivity_times_mean_free_path_along_worst_axis_1e-16_ohm_m2": 189}, "ground_state": {"method": "r²SCAN", "program": "dft", "energy_above_hull_meV_per_atom": 45, "magnetic_order": "antiferromagnetic"}, "notes_on_the_results": {"notes": ["The plasma frequency is 0.92 eV at 4° from the normal to the bc plane, 0.77 along b and 0.65 at 4° from c, with a root mean square of 0.79. On their own k-mesh, these sums have 0.20 states per eV and atom at the Fermi level.", "The resistivity times λ is 95.7 × 10⁻¹⁶ Ω m² at 3° from the normal to the bc plane, 142 along b and 189 at 3° from c, with a harmonic mean of 132.", "In this method it has few carriers, whose number rests on a slight overlap of the bands, so these figures are only rough.", "The remaining notes are on the crystal's structure and ground state.", "In its magnetic order, a distortion shifts atoms by up to 0.02 Å, which is averaged out in the structure that is given."]}, "run_times": {"this_property": ["r²SCAN single point with band energies, 7 runs (14 atoms, 384 k-points, spin-polarised): from 88 s (bands at 386 k-points) to 4.9 min (bands at 320 k-points) on 16 vCPUs, summing to 24 min.", "BoltzTraP2, band interpolation and Boltzmann transport, 3 runs (14 atoms): from 3 s (12 bands, 170 irreducible k-points) to 6 s (12 bands, 1,156 irreducible k-points) on 4 vCPUs (AMD EPYC), summing to 12 s.", "Together these used 6.5 vCPU-hours."]}}